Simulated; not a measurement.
{"material": "amorphous Ta₅₂Ga₂₆Bi₂₂ oxide", "nominal_atomic_percent": {"Bi": 7.28, "Ga": 8.61, "O": 66.89, "Ta": 17.22}, "how_its_cells_were_made": "The learned potential PET-MAD-S 1.6 cooled 6 melts of about 101 atoms (starting temperature 3800 to 4300 K) at 84 to 95 K/ps, with its pressure corrected to DFT's, to 45% of their starting temperature, and then to 300 K in a few ps. VASP, in r²SCAN+rVV10 without spin, then relaxed each glass's atoms and volume at 0 K. Springs kept the hot anions from pairing. So fast a quench leaves more disorder than a real glass has, and the composition may really crystallise or unmix.", "cell": "Number 6 of 6. One cell's values scatter about the glass's.", "atoms_in_the_cell": {"Bi": 7, "Ga": 9, "O": 69, "Ta": 18}, "structure": {"method": "A learned potential's quench, last relaxed in r²SCAN+rVV10 by our DFT code.", "cubic_cell_side_angstrom": 11.334, "positions_angstrom": {"Bi": [[1.31, 10.28, 1.52], [9.98, 1.04, 6.84], [3.68, 5.62, 3.11], [4.32, 0.91, 9.07], [2.22, 11.11, 5.44], [8.01, 9.78, 5.18], [8.64, 1.84, 3.29]], "Ga": [[2.4, 7.78, 6.99], [9.41, 9.22, 10.44], [10.37, 7.2, 1.11], [8.58, 6.11, 3.65], [5.15, 9.05, 6.1], [2.63, 2.17, 1.14], [8.61, 10.31, 1.66], [5.13, 1.04, 6.03], [5.34, 3.42, 0.25]], "O": [[3.35, 9.1, 6.07], [1.41, 4.71, 9.61], [1.32, 5.83, 3.11], [6.53, 8.46, 0.72], [5.85, 1.64, 7.73], [8.77, 6.75, 5.37], [1.51, 3.39, 1.84], [8.08, 3.6, 10.23], [8.68, 6.07, 0.3], [2.13, 4.14, 5.75], [0.17, 7.17, 7.95], [4.5, 5.58, 5.12], [7.5, 9.64, 2.98], [9.81, 3.6, 1.48], [10.68, 8.19, 4.37], [4.84, 9.97, 2.68], [5.29, 11.19, 0.46], [4.77, 8.72, 10.14], [4.94, 4.8, 8.13], [4.06, 4.59, 10.93], [0.24, 3.17, 7.68], [6.73, 1.06, 2.57], [5.95, 8.21, 4.63], [9.47, 8.85, 0.95], [3.14, 7.54, 3.61], [7.9, 8.59, 9.52], [6.44, 4.59, 1.11], [11.0, 3.75, 3.95], [4.51, 0.82, 4.24], [0.53, 1.66, 5.51], [7.43, 3.82, 7.34], [8.7, 0.51, 5.12], [2.83, 0.51, 1.96], [2.01, 10.37, 10.34], [2.41, 6.8, 10.18], [2.3, 2.09, 10.71], [10.13, 5.31, 9.42], [5.08, 6.85, 1.91], [1.18, 7.41, 5.66], [10.08, 6.08, 2.65], [6.12, 10.65, 5.94], [8.54, 1.43, 8.49], [9.6, 8.9, 6.83], [10.91, 2.93, 10.38], [2.19, 8.83, 8.54], [3.64, 0.42, 6.99], [1.62, 9.72, 3.58], [9.63, 0.31, 2.31], [0.52, 8.06, 1.89], [9.57, 3.02, 6.08], [1.09, 0.91, 8.63], [4.74, 2.91, 5.83], [5.92, 10.78, 9.13], [5.82, 7.99, 7.46], [5.79, 2.36, 10.17], [7.97, 4.56, 4.51], [8.07, 10.64, 11.21], [4.46, 2.41, 1.53], [8.18, 6.17, 7.71], [10.86, 7.82, 10.57], [2.82, 8.92, 0.92], [11.26, 5.52, 0.44], [10.52, 10.23, 9.39], [6.28, 6.35, 10.18], [2.98, 6.16, 7.6], [7.45, 6.97, 2.56], [0.81, 10.26, 6.81], [10.58, 5.31, 6.23], [2.96, 3.35, 8.42]], "Ta": [[0.29, 6.38, 9.61], [0.35, 3.52, 5.78], [6.99, 7.21, 8.64], [1.14, 2.74, 9.33], [7.19, 2.61, 8.74], [0.89, 10.38, 8.71], [6.84, 6.37, 0.73], [5.89, 8.44, 2.78], [10.49, 7.48, 6.12], [6.27, 10.03, 10.79], [4.91, 0.58, 2.44], [0.11, 4.54, 2.3], [8.67, 4.78, 6.23], [1.23, 7.83, 3.66], [3.37, 5.09, 9.28], [3.96, 4.42, 6.44], [2.99, 8.62, 10.43], [9.64, 4.25, 11.02]]}}, "density": {"method": "The volume that VASP's r²SCAN+rVV10 gave after the learned potential's quench.", "known_error": "It was 4% from the measured density (root mean square) in 45 oxide glasses and dense films.", "g_per_cm3": 7.36}, "thermal_conductivity": {"method": "Calculated by the harmonic theory of Allen and Feldman, in r²SCAN+rVV10 without spin, by our plane-wave PAW DFT code. That relaxed the cell's atoms again at its volume, to 0.003 eV/Å, and found its force constants by perturbation theory, at 500 eV and Γ. They were interpolated to 4×4×4 wavevectors, with the long-ranged forces of the Born charges. A mode's diffusivity sums its couplings to the others by the heat flux, and we gave that sum's delta function a Gaussian's standard deviation of 0.99 meV, which is four spacings of the lower half of the modes. The modes have Bose–Einstein statistics, and the structure is frozen at every temperature. Anharmonicity, the long free paths of sound waves, any electrons' heat and a film's interfaces are left out.", "known_error": "It usually reads low, and it failed its check on films. For about 55 bulk oxide glasses at room temperature, it gave a median 0.8 of the measured value, and 0.65 to 1.1 for eight in ten. About a quarter of those were measured as diffusivities, which we multiplied by our own heat capacities. For 19 oxide and nitride films the median was 0.8 too, but that range was 0.5 to 1.6, and it predicted the changes between one laboratory's films no better than assuming none. In–Zn and In–Ga–Zn oxides read 0.45 to 0.75, and no oxide of Hf or Zr could be checked. Other temperatures are nearly unchecked, and the cold values can be much lower still, as Si₃N₄'s was at 100 K.", "at_300_k_w_per_m_k": 0.577, "along_x_y_and_z_at_300_k_w_per_m_k": [0.534, 0.558, 0.64], "by_temperature_w_per_m_k": {"100 K": 0.3, "150 K": 0.403, "200 K": 0.479, "250 K": 0.536, "300 K": 0.577, "400 K": 0.632, "500 K": 0.664, "600 K": 0.683}}, "dielectric_response": {"method": "Perturbation theory in r²SCAN+rVV10 by our DFT code, on a shifted 2×2×2 mesh, with the ions' part from the harmonic modes at Γ. One soft mode can dominate that part in a cell.", "known_error": "These weren't themselves checked against measurements. In 356 oxide cells both constants were a median 2% above those of a method in VASP, whose static constant erred by about 25% against measured oxides. That one was 1.6 to 1.8 times too high for five of nine films with much La or Zr, and only 0.4 to 0.6 of the four highest measured constants, those of Nb₂O₅, SrTa₂O₆, LaLuO₃ and a bismuth borate.", "electronic_dielectric_constant": 4.22, "static_dielectric_constant": 17.6, "mean_born_charges_e": {"Bi": 4.11, "Ga": 3.31, "O": -2.36, "Ta": 5.78}}, "run_times": ["r²SCAN+rVV10 relaxation, perturbation theory with a field and Allen–Feldman sums in our DFT code (103 atoms): 742 s on 16 vCPUs (AMD EPYC)."]}